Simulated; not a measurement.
{"title": "Hydrogen abstraction by a radical, on α-cristobalite SiO₂(101) with 4.9 single silanols per nm²: first SiHCl₃ binds at O–H and loses Cl as HCl; and in this step the radical NH₂ takes a hydrogen from the grafted group's central atom", "sort": "hydrogen abstraction by a radical", "process": "Steps of this sort occur in a plasma's half-cycle of atomic layer deposition. These molecules and this surface are one of many combinations that were calculated for comparison, and need not be a working process.", "equation": "O–SiHCl₂* + NH₂ → O–SiCl₂* + NH₃", "notation": "A star marks what is bound to the surface. The atoms before a grafted atom count the surface's hydrogens that its ligands have taken, and it may be bonded to more.", "surface": "α-cristobalite SiO₂(101) with 4.9 single silanols per nm², carrying the product of O–H* + SiHCl₃ → O–SiHCl₂* + HCl. Its Si atom is bonded to one O of the face's own", "molecules": ["SiHCl₃, trichlorosilane (TCS)", "NH₂, amino radical"], "series": [{"series": "on several surfaces: first SiHCl₃ binds at X–H and loses Cl as HCl; and in this step the radical NH₂ takes a hydrogen from the grafted group's central atom", "what_changes": "the surface", "here": "α-cristobalite SiO₂(101) with 4.9 single silanols per nm²"}, {"series": "on α-cristobalite SiO₂(101) with 4.9 single silanols per nm²: first a precursor of Si binds at O–H and loses Cl as HCl; and in this step the radical NH₂ takes a hydrogen from the grafted group's central atom", "what_changes": "the rest of the precursor", "here": "SiHCl₃"}, {"series": "on α-cristobalite SiO₂(101) with 4.9 single silanols per nm²: first SiHCl₃ binds at O–H and loses Cl as HCl; and in this step the radical R takes a hydrogen from the grafted group's central atom", "what_changes": "the radical R", "here": "NH₂"}], "method": {"slab": "The slab was cut from the bulk crystal, with two sheets of tetrahedra. Its lowest layers are held at the bulk's places, and their cut bonds are capped with H. Its top was annealed with the learned potential PET-MAD-S 1.6, and r²SCAN+rVV10 then chose among several forms. The cell has r²SCAN+rVV10's own lattice constants. For this record DFT relaxed all but the 40 held atoms of the slab's 115 (Si₃₃H₁₆O₆₄Cl₂), in a periodic cell of 12.86 by 12.86 Å at 99° (1.63 nm²) that is 25 Å high. Any DFT that went into making the slab beforehand, as for its lattice constants, was done in our DFT code, another plane-wave PAW code.", "dft": "Plane-wave PAW DFT in VASP 6.6.1, with a cutoff of 500 eV, the Γ point alone, Gaussian smearing of 0.01 eV and a dipole correction. Each gas is one molecule in a box, at the same cutoff. The PAW datasets are VASP's Cl_h, H_GW, N_GW_new, O_GW_new and Si, whose projectors are applied in real space on slabs. Structures were converged on r²SCAN+rVV10's own forces, to 0.03 eV/Å unless a doubt says otherwise, by our optimiser, in which a learned potential only chooses the next point. Each energy is then a single point from a fresh start, with its total moment held at a whole number. Where a closed shell on a slab had orbitals that polarise easily, or a narrow gap, a start with opposed moments was tried too, and a triplet if that won, if the gap was narrow or, in r²SCAN+rVV10, if one atom had filled and empty levels close together. A molecule with a small gap was tried at other total moments. Other methods began from r²SCAN+rVV10's moments, and on a slab kept an open shell's total. The lowest state is given, and that search can miss a lower one. The values in HSE06-D3(BJ), rev-vdW-DF2 and RPBE are such single points on r²SCAN+rVV10's structures, and not those methods' own minima or saddles. RPBE has no dispersion term, so can put a state that dispersion binds, as it does a large adsorbed molecule, far too high. Short launches in RPBE start each run, seed its spins, and print the charges of r²SCAN+rVV10's orbitals, which they then hold still. Their energies and forces, of which VASP can warn, aren't used.", "search": "The radical was set down by rule at the most open site, and the path was sought in DFT from there, with no wider search. Each saddle has a negative curvature in DFT, and was followed down on both sides. Another path, or another reaction altogether, may exist.", "clusters": "A value “on a cluster” is the slab's in HSE06-D3(BJ), plus the named method's less HSE06-D3(BJ)'s on H4Cl2NOSi, which is cut from each structure around the reacting atoms, with H on its 1 cut bonds. A gas is its own cluster. Those runs are PySCF's, all-electron and scalar-relativistic (X2C), with density fitting and no counterpoise correction. The functionals are in x2c-TZVPPall with added diffuse functions, and the VV10 and rVV10 terms are evaluated on densities that were converged without them. CCSD(T) is on restricted Hartree–Fock orbitals in x2c-TZVPPall, with a frozen core, and without the empty natural orbitals that MP2 and HSE06 hardly fill. MP2 adds those orbitals and the step to x2c-QZVPPall with diffuse functions, without extrapolating. Whatever the cluster leaves out, such as most of a molecule's binding by dispersion, stays the hybrid's. As a test of the cut, the change from r²SCAN+rVV10 to HSE06-D3(BJ) in the reaction energy differs by 0.02 eV between cluster and slab, or 3% of that value. In six other cases, ωB97M-V's values on a cluster lay a mean 0.07 eV (6%) from its values on the whole slab in our DFT code, mostly binding more, and 0.19 eV (25%) for one adsorption.", "zero_point_terms": "They are harmonic, from the vibrations of 8 atoms at and around the reacting bonds, with all the others held. Each is for r²SCAN+rVV10's own states, and needn't suit a method whose value is between others. DFT's are from central differences of 0.03 Å, which soften the turning of an X–H, so that a free H₂'s or HF's reads up to about 200i cm⁻¹. "}, "known_errors": ["This sort of step hasn't been checked against measurements. Where 17 of our saddles' energies from the gas were set against experiments, mostly for small molecules on silicon and metals, r²SCAN+rVV10 was off by 0.38 eV on average (70% of their mean size), and too low in 16. On the same structures the error was 0.30 eV (55%) in rev-vdW-DF2, 0.28 eV (51%) in RPBE. These checks, and any counts of repeated searches, are from calculations in our DFT code, another code. On our DFT code's structures for 81 cases, VASP's barriers and energies differed from that code's by a mean 0.016 eV in r²SCAN+rVV10 (1.4% of their mean size), by 0.009 eV or less in HSE06-D3(BJ) and RPBE (under 1%), and by 0.031 eV in rev-vdW-DF2 (3%). In the 38 quickest of 64 cases that were repeated whole, r²SCAN+rVV10's values differed by a median 0.013 eV (1%). But three of those searches ended with another path or site, and had values up to fourfold, or 1.5 eV, apart.", "In our DFT code, a finer k-mesh moved barriers and reaction energies by under 0.01 eV on average (under 1%), and by 0.17 eV at most.", "Energies are electronic ones, extrapolated to no smearing, with no zero-point, thermal or entropy terms and no spin–orbit coupling. They hold for this slab and coverage, and the slab's size wasn't varied for this case."], "doubts": ["Some of these results are doubtful; see the notes after them."], "reacting_bonds": {"site_and_mechanism": "from a SiH bonded to two Cl and one O", "bonds_to_form": ["N116–H113"], "bonds_to_break": ["Si112–H113"]}, "outcome": "One saddle was found on the path.", "values": [{"quantity": "barrier", "definition": "The energy of the saddle less that of the path's start.", "eV": {"r²SCAN+rVV10": 0.08, "CCSD(T) on a cluster": 0.27, "HSE06-D3(BJ)": 0.1, "rev-vdW-DF2": -0.03, "RPBE": 0.07, "ωB97M-V on a cluster": 0.23}, "agreement": "The slab's 3 methods with dispersion lie on both sides of zero, and span 0.13 eV.", "zero_point_term_to_add_eV": {"r²SCAN+rVV10": 0.01}}, {"quantity": "saddle's energy from the gas", "definition": "The energy of the saddle less that of the reactants apart. It's negative where the saddle lies below the gas's level.", "eV": {"r²SCAN+rVV10": 0.03, "CCSD(T) on a cluster": 0.24, "HSE06-D3(BJ)": 0.04, "rev-vdW-DF2": -0.1, "RPBE": 0.07, "ωB97M-V on a cluster": 0.19}, "agreement": "The slab's 3 methods with dispersion disagree on the sign, and span 0.14 eV.", "zero_point_term_to_add_eV": {"r²SCAN+rVV10": 0.02}}, {"quantity": "reverse barrier", "definition": "The energy of the saddle less that of the path's end.", "eV": {"r²SCAN+rVV10": 0.87, "CCSD(T) on a cluster": 0.92, "HSE06-D3(BJ)": 0.95, "rev-vdW-DF2": 0.92, "RPBE": 0.93, "ωB97M-V on a cluster": 0.95}, "agreement": "The slab's 3 methods with dispersion span 0.08 eV, or 9% of r²SCAN+rVV10's value.", "zero_point_term_to_add_eV": {"r²SCAN+rVV10": -0.17}}, {"quantity": "largest rise", "definition": "Each method's own largest rise from one state to a later one, between the reactants and the products, among the states that it calculated. In r²SCAN+rVV10 it's from the path's end to the products apart.", "eV": {"r²SCAN+rVV10": 0.11, "CCSD(T) on a cluster": 0.27, "HSE06-D3(BJ)": 0.1, "rev-vdW-DF2": 0.1, "RPBE": 0.07, "ωB97M-V on a cluster": 0.23}, "agreement": "The slab's 3 methods with dispersion span 0.01 eV, or 9% of r²SCAN+rVV10's value.", "zero_point_term_to_add_eV": {"r²SCAN+rVV10": -0.02}}, {"quantity": "adsorption energy", "definition": "The energy of the path's start less that of the reactants apart. It's negative where the gas binds, before it reacts. That state is only where the aimed path led, and no other place was searched.", "eV": {"r²SCAN+rVV10": -0.05, "CCSD(T) on a cluster": -0.03, "HSE06-D3(BJ)": -0.06, "rev-vdW-DF2": -0.06, "RPBE": 0.0, "ωB97M-V on a cluster": -0.05}, "agreement": "The slab's 3 methods with dispersion agree on the sign, and span 0.01 eV.", "zero_point_term_to_add_eV": {"r²SCAN+rVV10": 0.01}}, {"quantity": "reaction energy", "definition": "The energy of the products apart less that of the reactants apart. It's negative where the step releases energy. The surface after was relaxed from this path's end, and may not be in its lowest form.", "eV": {"r²SCAN+rVV10": -0.74, "CCSD(T) on a cluster": -0.65, "HSE06-D3(BJ)": -0.82, "rev-vdW-DF2": -0.92, "RPBE": -0.9, "ωB97M-V on a cluster": -0.7}, "agreement": "The slab's 3 methods with dispersion agree on the sign, and span 0.18 eV, or 24% of r²SCAN+rVV10's value. RPBE, without dispersion, has the same sign as r²SCAN+rVV10.", "zero_point_term_to_add_eV": {"r²SCAN+rVV10": 0.16}}, {"quantity": "reaction energy before anything leaves", "definition": "The energy of the path's end less that of the reactants apart.", "eV": {"r²SCAN+rVV10": -0.85, "CCSD(T) on a cluster": -0.68, "HSE06-D3(BJ)": -0.91, "rev-vdW-DF2": -1.01, "RPBE": -0.86, "ωB97M-V on a cluster": -0.77}, "agreement": "The slab's 3 methods with dispersion agree on the sign, and span 0.16 eV, or 19% of r²SCAN+rVV10's value. RPBE, without dispersion, has the same sign as r²SCAN+rVV10.", "zero_point_term_to_add_eV": {"r²SCAN+rVV10": 0.19}}, {"quantity": "desorption energy of what leaves", "definition": "The energy of the products apart less that of the path's end. It includes the surface's relaxation afterwards, and no barrier to it was searched for.", "eV": {"r²SCAN+rVV10": 0.11, "CCSD(T) on a cluster": 0.03, "HSE06-D3(BJ)": 0.09, "rev-vdW-DF2": 0.1, "RPBE": -0.04, "ωB97M-V on a cluster": 0.07}, "agreement": "The slab's 3 methods with dispersion agree on the sign, and span 0.02 eV, or 18% of r²SCAN+rVV10's value. RPBE, without dispersion, has the opposite sign to r²SCAN+rVV10.", "zero_point_term_to_add_eV": {"r²SCAN+rVV10": -0.02}}], "rate_constants": {"about": "log₁₀ of rates in s⁻¹ over one saddle at one site, by harmonic transition-state theory. Each takes its method's energies, and r²SCAN+rVV10's quantum vibrations of the atoms that the zero-point terms cover, with those under 50 cm⁻¹ raised to that. The spread is that of the methods with dispersion. It isn't the whole error, since tunnelling, other paths, anharmonic motion and the other atoms' entropy are left out. None is given where a barrier is too low for the theory, or from a molecule that the method binds by under 3kT. They haven't been checked against measurements, and aren't rates of growth or etching.", "tables": [{"of": "From the gas over the saddle. It's for a free site and an ideal gas at 1 Torr, and holds while adsorbed molecules mostly desorb again. None is given where they would mostly fill the site.", "rates": [{"celsius": 100, "log10_per_second": {"r²SCAN+rVV10": 3.0, "CCSD(T) on a cluster": 0.1, "HSE06-D3(BJ)": 2.8, "rev-vdW-DF2": 4.6, "RPBE": 2.4, "ωB97M-V on a cluster": 0.8}, "spread_in_decades": 4.5}, {"celsius": 200, "log10_per_second": {"r²SCAN+rVV10": 3.2, "CCSD(T) on a cluster": 0.9, "HSE06-D3(BJ)": 3.1, "rev-vdW-DF2": 4.5, "RPBE": 2.7, "ωB97M-V on a cluster": 1.5}, "spread_in_decades": 3.6}, {"celsius": 300, "log10_per_second": {"r²SCAN+rVV10": 3.3, "CCSD(T) on a cluster": 1.5, "HSE06-D3(BJ)": 3.2, "rev-vdW-DF2": 4.4, "RPBE": 3.0, "ωB97M-V on a cluster": 1.9}, "spread_in_decades": 2.9}, {"celsius": 400, "log10_per_second": {"r²SCAN+rVV10": 3.4, "CCSD(T) on a cluster": 1.9, "HSE06-D3(BJ)": 3.4, "rev-vdW-DF2": 4.4, "RPBE": 3.1, "ωB97M-V on a cluster": 2.3}, "spread_in_decades": 2.5}]}]}, "notes": ["A separate search over sites and conformers found no product of this equation alone that lies more than 0.05 eV below this path's.", "HSE06-D3(BJ)'s exact exchange is on VASP's coarser grid (PRECFOCK = Fast). "], "states": {"about": "All of these are r²SCAN+rVV10's, unless a key names another method. An atom's number is its place in the cell, and a bonded neighbour is any atom within about 1.3 times the sum of the covalent radii, which at a saddle can be a mere contact. Energies count from the surface before the step, with any arriving gas far away. An imaginary wavenumber is from DFT's curvature along a direction that the optimiser's model gave, so its size is roughly a lower limit. Stiff vibrations are the harmonic ones above 1300 cm⁻¹, of the atoms around the reacting bonds alone. An atom's moment is that within its Voronoi cell. A slab's gap and edges are those of the whole thin slab at its k-points, surface states and underside included, so they aren't the material's own. Where a molecule has no bound empty level, its LUMO is a state of its box. The dipole is the whole cell's, and is positive where its positive end is on top. Bader's charges are from VASP's smooth valence density, in basins that critic2 found, and in tests lay up to 0.23 e from those of our DFT code (about 6% of Si's, and 10% of H's). ", "in_order": [{"state": "the surface before the step", "is": "a minimum", "lengths_Å": {"Si112–H113": 1.46}, "stiff_vibrations_per_cm": [2312], "bonded_neighbours_Å": {"Si112": "H113 1.46, O105 1.60, Cl115 2.04, Cl114 2.05", "H113": "Si112 1.46"}, "bader_charges_e": {"Si112": 2.92, "H113": -0.61}, "gap_eV": {"r²SCAN+rVV10": 6.71, "HSE06-D3(BJ)": 7.79}, "band_edges_from_the_vacuum_eV": {"r²SCAN+rVV10": {"highest_filled": -8.08, "lowest_empty": -1.37}, "HSE06-D3(BJ)": {"highest_filled": -9.0, "lowest_empty": -1.21}}, "dipole_e_Å": 0.06}, {"state": "the arriving gas", "is": "a molecule of NH₂", "stiff_vibrations_per_cm": [1527, 3339, 3430], "bonded_neighbours_Å": {"N116": "H117 1.03, H118 1.03"}, "bader_charges_e": {"N116": -0.76}, "moments_muB": {"molecule": 1.0, "N116": 0.86}, "homo_lumo_gap_eV": {"r²SCAN+rVV10": 3.94, "HSE06-D3(BJ)": 5.16}}, {"state": "the path's start", "is": "a minimum", "energy_eV": -0.05, "lengths_Å": {"N116–H113": 2.46, "Si112–H113": 1.47}, "stiff_vibrations_per_cm": [1518, 2287, 3336, 3428], "bonded_neighbours_Å": {"Si112": "H113 1.47, O105 1.60, Cl115 2.05, Cl114 2.05", "H113": "Si112 1.47", "N116": "H117 1.03, H118 1.03"}, "bader_charges_e": {"Si112": 2.91, "H113": -0.59, "N116": -0.81, "sum over the atoms from the gas": 0.0}, "moments_muB": {"cell": 1.0, "N116": 0.83}, "gap_eV": {"r²SCAN+rVV10": 3.83, "HSE06-D3(BJ)": 5.08}, "dipole_e_Å": 0.14}, {"state": "the saddle", "is": "a saddle", "energy_eV": 0.03, "lengths_Å": {"N116–H113": 1.58, "Si112–H113": 1.55}, "angles_deg": {"Si112–H113–N116": 162}, "imaginary_wavenumber_per_cm": 367, "stiff_vibrations_per_cm": [1518, 3343, 3437], "bonded_neighbours_Å": {"Si112": "H113 1.55, O105 1.60, Cl115 2.05, Cl114 2.05", "H113": "Si112 1.55", "N116": "H117 1.03, H118 1.03"}, "bader_charges_e": {"Si112": 2.8, "H113": -0.41, "N116": -0.88}, "moments_muB": {"cell": 1.0, "N116": 0.65}, "gap_eV": {"r²SCAN+rVV10": 2.72, "HSE06-D3(BJ)": 3.65}, "dipole_e_Å": 0.19}, {"state": "the path's end", "is": "a minimum", "energy_eV": -0.85, "lengths_Å": {"N116–H113": 1.01, "Si112–H113": 3.09}, "stiff_vibrations_per_cm": [1644, 1647, 3458, 3590, 3597], "bonded_neighbours_Å": {"Si112": "O105 1.61, Cl115 2.06, Cl114 2.07", "H113": "N116 1.01", "N116": "H118 1.01, H117 1.01, H113 1.01"}, "bader_charges_e": {"Si112": 2.25, "H113": 0.41, "N116": -1.25}, "moments_muB": {"cell": 1.0, "Si112": 0.64}, "gap_eV": {"r²SCAN+rVV10": 2.29, "HSE06-D3(BJ)": 2.84}, "dipole_e_Å": -0.15}, {"state": "the surface after the step", "is": "a minimum", "bonded_neighbours_Å": {"Si112": "O105 1.61, Cl115 2.06, Cl114 2.06"}, "bader_charges_e": {"Si112": 2.27}, "moments_muB": {"cell": 1.0, "Si112": 0.71}, "gap_eV": {"r²SCAN+rVV10": 2.59, "HSE06-D3(BJ)": 3.08}, "band_edges_from_the_vacuum_eV": {"r²SCAN+rVV10": {"highest_filled": -6.32, "lowest_empty": -3.73}, "HSE06-D3(BJ)": {"highest_filled": -6.77, "lowest_empty": -3.69}}, "dipole_e_Å": 0.01}, {"state": "the leaving gas", "is": "a molecule of NH₃", "lengths_Å": {"N116–H113": 1.01}, "stiff_vibrations_per_cm": [1662, 1666, 3448, 3569, 3573], "bonded_neighbours_Å": {"H113": "N116 1.01", "N116": "H118 1.01, H117 1.01, H113 1.01"}, "bader_charges_e": {"H113": 0.41, "N116": -1.22}, "homo_lumo_gap_eV": {"r²SCAN+rVV10": 6.21, "HSE06-D3(BJ)": 6.75}}]}, "structures": {"about": "Positions in Å of the reacting groups and the atoms that hold them, with the vacuum along +z. The slab is periodic in its plane, so two bonded atoms may be printed a cell apart. The minima and saddles are r²SCAN+rVV10's.", "the path's start": "O105 4.91 11.62 14.20; Si112 4.51 11.72 15.74; H113 5.68 11.69 16.63; Cl114 3.49 13.46 16.09; Cl115 3.29 10.16 16.24; N116 5.91 11.71 19.08; H117 5.55 12.66 19.22; H118 5.09 11.12 19.31", "the saddle": "O105 4.91 11.62 14.20; Si112 4.46 11.70 15.74; H113 5.64 11.62 16.73; Cl114 3.43 13.44 16.07; Cl115 3.22 10.13 16.18; N116 6.47 11.60 18.07; H117 6.26 12.57 18.36; H118 5.81 11.05 18.62", "the path's end": "O105 4.90 11.61 14.19; Si112 4.49 11.72 15.74; H113 5.93 11.63 18.48; Cl114 3.43 13.47 16.05; Cl115 3.27 10.13 16.21; N116 5.10 11.82 19.04; H117 4.72 12.71 18.75; H118 4.41 11.10 18.85"}, "notes_on_the_results": {"doubts": ["The radical takes a hydrogen bond from a surface OH neither at the path's start nor at its top saddle. "]}, "run_times": ["search for the lowest product with the learned potential PET-MAD and D3(BJ), 2 runs (117 to 118 atoms): 518 to 587 s each on 16 vCPUs (AMD EPYC).", "first guesses at the step's saddles with the learned potential PET-MAD and D3(BJ) (117 atoms): 794 s on 16 vCPUs (AMD EPYC).", "relaxations with a learned potential, and not DFT (115 atoms): 37 s on one shared H100.", "checks of the proposed structures with the learned potential PET-MAD and D3(BJ) (117 atoms): 44 s on 8 vCPUs (AMD EPYC).", "single points of a molecule or a capped cluster in HSE06-D3(BJ), ωB97M-V, r²SCAN+rVV10, in a triple-zeta basis, in PySCF, 7 runs (3 to 9 atoms): 9 to 119 s each on 8 vCPUs (AMD EPYC, Intel Xeon).", "CCSD(T) of a molecule or a capped cluster in a triple-zeta basis, with MP2 in a quadruple-zeta one, in PySCF, 3 runs (3 to 6 atoms): 8 to 27 s each on 8 vCPUs (AMD EPYC, Intel Xeon).", "CCSD(T) of a molecule or a capped cluster in a triple-zeta basis, with MP2 in a quadruple-zeta one, in PySCF, 4 runs (5 to 9 atoms): 88 to 295 s each on 16 vCPUs (AMD EPYC)."]}